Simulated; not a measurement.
{"formula": "Y2IrPtSi4", "space_group": "Amm2", "property": "core-level shift in X-ray photoemission", "of": {"line": "Ir 4f", "reference": "iridium, in space group 225"}, "method": {"name": "r²SCAN without spin–orbit coupling, with a core electron lifted to the Fermi level on one atom in a supercell of 48 atoms, and the valence electrons relaxed (ΔSCF). Our own script subtracts the reference crystal's result", "program": "VASP 6.6.1", "known_error": "In our tests on 43 lines of metals it missed the measured shifts by 0.3 eV on average, and Pd's and Pt's in intermetallics were about 0.6 too high."}, "notes": ["A positive shift is a higher binding energy than the reference's. The initial-state part is from the level's depth in the ground state, and the screening part is positive where the hole is screened less well than in the reference. Satellites, vibrations and surfaces are left out.", "The level's depth is from the crystal's own cell, and the screening part from two runs of the supercell with the same settings, with the hole and without. There the hole's atom is a species of its own, and the others may have softer PAW files.", "The reference was calculated at its measured structure."], "structure": {"cell": {"a": 4.166, "b": 4.131, "c": 16.723}, "sites": [["Y", "2a", 0, 0, 0], ["Y", "2b", 0.5, 0, 0.2094], ["Ir", "2a", 0, 0, 0.7833], ["Pt", "2b", 0.5, 0, 0.4311], ["Si", "2a", 0, 0, 0.355], ["Si", "2a", 0, 0, 0.6435], ["Si", "2b", 0.5, 0, 0.5719], ["Si", "2b", 0.5, 0, 0.8534]], "relaxed_in": "r²SCAN", "starting_structure": "a calculated one from the Open Quantum Materials Database"}, "values": {"binding_energy_from_the_fermi_level_eV": 60.35, "binding_energy_shift_eV": -0.45, "initial_state_part_eV": -0.91, "screening_part_eV": 0.46, "counted_from": "the Fermi level", "reference_counted_from": "the Fermi level"}, "ground_state": {"method": "r²SCAN", "program": "our DFT code", "energy_above_hull_meV_per_atom": 22, "magnetic_order": "none"}, "run_times": {"this_property": ["VASP, r²SCAN ground state with its core levels, 2 runs: 13 s (1 atom, 24×24×24 k-mesh) and 92 s (8 atoms, 576 k-points) on 16 vCPUs (AMD EPYC).", "VASP, r²SCAN ΔSCF core-level binding energy from a ground state and a core-hole run, 2 runs: 4.0 min (27 atoms, 4×4×4 k-mesh) and 11 min (48 atoms, 36 k-points) on 16 vCPUs (Intel Xeon).", "Together these used 4.6 vCPU-hours.", "Its runs, timed or not, include those on its reference."]}}